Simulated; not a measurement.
{"formula": "LaIr2Ga5", "space_group": "Immm", "property": "Bader charges", "method": {"name": "r²SCAN, with Bader's analysis of the density", "program": "our DFT code", "known_error": "In our tests on over 100 crystals, our DFT code's and VASP's mean charges of an element differed by 0.01 e in the median, and by about 0.3 e at most, in perchlorates, where our DFT code's match a calculation with all the electrons."}, "notes": ["A Bader charge is not an oxidation state: in a salt it's usually smaller, and in an alloy it also counts how the atoms share the space.", "Our own script averages the atoms' charges, and gives any maximum of the density on a bond between two like atoms of a non-metal or metalloid to those atoms.", "Electrons between the atoms, as in an electride, count as an atom's unless the density has a maximum there.", "The values leave out spin–orbit coupling."], "values": {"mean_charges_e": {"La": 1.61, "Ir": -1.51, "Ga": 0.28}, "mean_basin_volumes_Å3": {"La": 22.6, "Ir": 23.5, "Ga": 15.7}}, "structure": {"cell": {"a": 4.1, "b": 7.146, "c": 10.095}, "sites": [["La", "2a", 0, 0, 0], ["Ir", "4j", 0.5, 0, 0.2653], ["Ga", "2d", 0.5, 0, 0.5], ["Ga", "8l", 0, 0.194, 0.3478]], "relaxed_in": "r²SCAN", "starting_structure": "a calculated one from the Alexandria database"}, "ground_state": {"method": "r²SCAN", "program": "our DFT code", "energy_above_hull_meV_per_atom": 54, "magnetic_order": "none"}, "run_times": {"this_property": ["Our DFT code, r²SCAN single point with Bader charges (8 atoms, 576 k-points): 32 s on 4 vCPUs (AMD EPYC)."]}}